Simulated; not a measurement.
{"formula": "Li8NbO6", "space_group": "P-1", "property": "infrared spectrum", "method": {"name": "r²SCAN, from the harmonic vibrations at Γ and the Born charges, with those charges from Berry phases, and with the electronic permittivity in HSE06", "program": "dft", "known_error": "In our tests of r²SCAN on 200 measured infrared and Raman lines of 41 crystals, half of the frequencies were within 1.6% and nine in ten within 7%, soft ones worst, but no intensity was compared with a measurement; none of those tests was on a magnet."}, "notes": ["In our tests HSE06's electronic permittivity was 5% below the measured one in MnO, and 7 to 25% below PBEsol+U's in four oxides.", "By symmetry, the optical modes are 21Ag, seen in Raman spectra alone; and 21Au, seen in infrared spectra alone.", "Only a few kinds of bond are examined in naming a mode's motion, so it may also stretch others.", "The lines are at their harmonic, transverse frequencies. Stability away from Γ wasn't calculated. Intensities are areas, averaged over directions and for a mole of the formula as it's written. A relative one has the largest as 100, and is null where symmetry forbids the line. Only the main shares of the kinetic energy are given.", "The remaining notes are on the crystal's structure and ground state.", "r²SCAN can choose the wrong magnetic order, or give one to a crystal that really has none."], "caution": "Some of these results are doubtful; see the notes after them.", "values": {"infrared_active_lines": 21, "strongest_line_cm-1": 538, "its_intensity_km_per_mol": 1860, "total_intensity_km_per_mol": 9423, "highest_polar_longitudinal_frequency_cm-1": 800, "lines": [{"frequency_cm-1": 189, "symmetry": "Ag", "relative_intensity": null, "raman_active": true, "kinetic_energy": "Li 75%, O 25%"}, {"frequency_cm-1": 192, "symmetry": "Au", "relative_intensity": 37, "raman_active": false, "kinetic_energy": "Li 49%, O 36%"}, {"frequency_cm-1": 200, "symmetry": "Ag", "relative_intensity": null, "raman_active": true, "kinetic_energy": "O 66%, Li 34%"}, {"frequency_cm-1": 218, "symmetry": "Ag", "relative_intensity": null, "raman_active": true, "kinetic_energy": "O 58%, Li 42%"}, {"frequency_cm-1": 221, "symmetry": "Au", "relative_intensity": 19, "raman_active": false, "kinetic_energy": "Li 49%, O 26%, Nb 25%"}, {"frequency_cm-1": 247, "symmetry": "Au", "relative_intensity": 5, "raman_active": false, "kinetic_energy": "Li 41%, O 39%, Nb 20%"}, {"frequency_cm-1": 263, "symmetry": "Au", "relative_intensity": 21, "raman_active": false, "kinetic_energy": "Li 59%, Nb 21%, O 20%"}, {"frequency_cm-1": 266, "symmetry": "Ag", "relative_intensity": null, "raman_active": true, "kinetic_energy": "Li 54%, O 46%"}, {"frequency_cm-1": 266, "symmetry": "Au", "relative_intensity": 14, "raman_active": false, "kinetic_energy": "Li 51%, Nb 35%"}, {"frequency_cm-1": 300, "symmetry": "Ag", "relative_intensity": null, "raman_active": true, "kinetic_energy": "Li 55%, O 45%", "motion": "stretches Li–O"}, {"frequency_cm-1": 311, "symmetry": "Au", "relative_intensity": 5, "raman_active": false, "kinetic_energy": "O 68%, Li 17%"}, {"frequency_cm-1": 316, "symmetry": "Au", "relative_intensity": 37, "raman_active": false, "kinetic_energy": "O 59%, Li 34%"}, {"frequency_cm-1": 329, "symmetry": "Au", "relative_intensity": 52, "raman_active": false, "kinetic_energy": "O 60%, Li 25%, Nb 15%"}, {"frequency_cm-1": 356, "symmetry": "Ag", "relative_intensity": null, "raman_active": true, "kinetic_energy": "O 66%, Li 34%"}, {"frequency_cm-1": 369, "symmetry": "Au", "relative_intensity": 9, "raman_active": false, "kinetic_energy": "O 55%, Li 43%"}, {"frequency_cm-1": 382, "symmetry": "Ag", "relative_intensity": null, "raman_active": true, "kinetic_energy": "Li 71%, O 29%"}, {"frequency_cm-1": 387, "symmetry": "Au", "relative_intensity": 4, "raman_active": false, "kinetic_energy": "Li 81%", "motion": "stretches Li–O"}, {"frequency_cm-1": 394, "symmetry": "Ag", "relative_intensity": null, "raman_active": true, "kinetic_energy": "Li 59%, O 41%"}, {"frequency_cm-1": 401, "symmetry": "Ag", "relative_intensity": null, "raman_active": true, "kinetic_energy": "O 68%, Li 32%"}, {"frequency_cm-1": 408, "symmetry": "Au", "relative_intensity": 6, "raman_active": false, "kinetic_energy": "Li 81%", "motion": "stretches Li–O"}, {"frequency_cm-1": 417, "symmetry": "Ag", "relative_intensity": null, "raman_active": true, "kinetic_energy": "O 74%, Li 26%"}, {"frequency_cm-1": 425, "symmetry": "Ag", "relative_intensity": null, "raman_active": true, "kinetic_energy": "Li 55%, O 45%"}, {"frequency_cm-1": 450, "symmetry": "Au", "relative_intensity": 25, "raman_active": false, "kinetic_energy": "O 59%, Li 40%", "motion": "stretches Li–O"}, {"frequency_cm-1": 455, "symmetry": "Ag", "relative_intensity": null, "raman_active": true, "kinetic_energy": "Li 55%, O 45%"}, {"frequency_cm-1": 460, "symmetry": "Au", "relative_intensity": 1, "raman_active": false, "kinetic_energy": "O 59%, Li 40%"}, {"frequency_cm-1": 464, "symmetry": "Au", "relative_intensity": 5, "raman_active": false, "kinetic_energy": "O 58%, Li 41%", "motion": "stretches Li–O"}, {"frequency_cm-1": 471, "symmetry": "Ag", "relative_intensity": null, "raman_active": true, "kinetic_energy": "Li 64%, O 36%", "motion": "stretches Li–O"}, {"frequency_cm-1": 490, "symmetry": "Ag", "relative_intensity": null, "raman_active": true, "kinetic_energy": "O 58%, Li 42%"}, {"frequency_cm-1": 506, "symmetry": "Au", "relative_intensity": 48, "raman_active": false, "kinetic_energy": "Li 55%, O 44%", "motion": "stretches Li–O"}, {"frequency_cm-1": 533, "symmetry": "Ag", "relative_intensity": null, "raman_active": true, "kinetic_energy": "Li 70%, O 30%", "motion": "stretches Li–O"}, {"frequency_cm-1": 538, "symmetry": "Au", "relative_intensity": 100, "raman_active": false, "kinetic_energy": "O 51%, Li 48%", "motion": "stretches Li–O"}, {"frequency_cm-1": 544, "symmetry": "Au", "relative_intensity": 93, "raman_active": false, "kinetic_energy": "O 52%, Li 47%", "motion": "stretches Li–O"}, {"frequency_cm-1": 545, "symmetry": "Ag", "relative_intensity": null, "raman_active": true, "kinetic_energy": "Li 79%, O 21%"}, {"frequency_cm-1": 553, "symmetry": "Ag", "relative_intensity": null, "raman_active": true, "kinetic_energy": "Li 55%, O 45%"}, {"frequency_cm-1": 574, "symmetry": "Au", "relative_intensity": 16, "raman_active": false, "kinetic_energy": "Li 60%, O 34%"}, {"frequency_cm-1": 614, "symmetry": "Ag", "relative_intensity": null, "raman_active": true, "kinetic_energy": "Li 96%", "motion": "stretches Li–O"}, {"frequency_cm-1": 617, "symmetry": "Au", "relative_intensity": 2, "raman_active": false, "kinetic_energy": "Li 91%", "motion": "stretches Li–O"}, {"frequency_cm-1": 622, "symmetry": "Ag", "relative_intensity": null, "raman_active": true, "kinetic_energy": "Li 96%", "motion": "stretches Li–O"}, {"frequency_cm-1": 630, "symmetry": "Au", "relative_intensity": 4, "raman_active": false, "kinetic_energy": "Li 93%", "motion": "stretches Li–O"}, {"frequency_cm-1": 636, "symmetry": "Au", "relative_intensity": 4, "raman_active": false, "kinetic_energy": "Li 86%", "motion": "stretches Li–O"}, {"frequency_cm-1": 652, "symmetry": "Ag", "relative_intensity": null, "raman_active": true, "kinetic_energy": "Li 90%", "motion": "stretches Li–O"}, {"frequency_cm-1": 686, "symmetry": "Ag", "relative_intensity": null, "raman_active": true, "kinetic_energy": "O 87%"}]}, "structure": {"cell": {"a": 5.332, "b": 5.453, "c": 5.923, "alpha": 91.19, "beta": 115.77, "gamma": 118.99}, "sites": [["Li", "2i", 0.1283, 0.2356, 0.637], ["Li", "2i", 0.263, 0.496, 0.3671], ["Li", "2i", 0.2999, 0.6317, 0.9748], ["Li", "2i", 0.4117, 0.8973, 0.6461], ["Nb", "1a", 0, 0, 0], ["O", "2i", 0.1298, 0.9057, 0.754], ["O", "2i", 0.1564, 0.7628, 0.2437], ["O", "2i", 0.4812, 0.3912, 0.2403]], "relaxed_in": "r²SCAN", "starting_structure": "a calculated one from the Materials Project"}, "ground_state": {"method": "r²SCAN", "program": "dft", "energy_above_hull_meV_per_atom": 57, "magnetic_order": "antiferromagnetic"}, "notes_on_the_results": {"notes": ["The second strongest line, at 544 cm⁻¹, is 93% as strong as the strongest, so a small error could make them change places.", "The Born charges, as means over directions and each element's atoms, are 1.01 for Li, 4.35 for Nb and −2.07 for O. A line's dipole needn't follow from the mean Born charges, since their principal values run from 0.69 to 1.26 for Li and from −3.25 to −1.44 for O.", "The remaining notes are on the crystal's structure and ground state.", "Without a U, the gap in r²SCAN of a compound with moments on an open d shell can be several times too narrow."]}, "run_times": {"this_property": ["r²SCAN finite-difference Γ-point phonons with their ground state (30 atoms, 168 k-points, spin-polarised): 98 min on 16 vCPUs (AMD EPYC).", "r²SCAN single point with Berry-phase polarisation, 46 runs (30 atoms, 196 k-points, spin-polarised): 2.0 to 4.5 min each on 16 vCPUs (AMD EPYC), summing to 2.5 h.", "HSE06 single point (30 atoms, 32 k-points, spin-polarised): 45 s on 16 vCPUs (AMD EPYC).", "HSE06 DFPT permittivity and Born charges with their ground state (30 atoms, 32 k-points, spin-polarised): 28 min on 32 vCPUs (AMD EPYC).", "Together these used 81 vCPU-hours."]}}